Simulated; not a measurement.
{"formula": "AgPN2", "space_group": "I-42d", "property": "Seebeck coefficient against doping and temperature", "of": {"carriers": "electrons"}, "method": {"name": "Boltzmann equation at a constant relaxation time, on r²SCAN's bands with spin–orbit coupling", "program": "The DFT code and BoltzTraP2 26.3.1", "known_error": "In our only tests with gaps over 1 eV in r²SCAN, on three oxides and TiCoSb, whose gaps reach 2.2 eV, it fell short of all 14 measured coefficients, typically by a third."}, "notes": ["BoltzTraP2 interpolated the bands from 196 k-points that symmetry leaves distinct, and misses further points near the edges by about 1 meV.", "Each mass is that of one parabolic band with as many electrons and the same conductivity or Seebeck coefficient.", "The values without an axis are for grains of all orientations side by side.", "While one sign of carrier conducts, the coefficient depends on how the relaxation time changes with energy, and not on its length. The second set of values has scattering in proportion to the density of states, which in doped crystals missed measurements by more, nearly always falling short, and sometimes had the wrong sign.", "The highest power factor is sought among the dopings of 10¹⁷ to 10²¹ per cm³ that give the coefficient the carriers' own sign, and leave the Fermi level within 0.5 eV of the gap.", "Doping only moves the Fermi level in the static crystal's bands, which is crude at 10²¹ per cm³. Phonon drag and polarons are left out, and whether the crystal can be so doped or so heated isn't calculated.", "The remaining notes are on the crystal's structure and ground state.", "The gap in r²SCAN is typically 20 to 30% too narrow, by our tests."], "caution": "Some of these results are doubtful; see the notes after them.", "structure": {"cell": {"a": 4.868, "c": 7.447}, "sites": [["Ag", "4a", 0, 0, 0], ["P", "4b", 0, 0, 0.5], ["N", "8d", 0.3785, 0.25, 0.125]], "relaxed_in": "r²SCAN", "starting_structure": "a calculated one from the Alexandria database"}, "values": {"net_doping_per_cm3": [1e+18, 1e+19, 1e+20, 1e+21], "seebeck_coefficient_microvolt_per_K": {"300 K": [-398, -208, -67, null], "600 K": [-489, -294, -122, null], "900 K": [-544, -348, -165, null]}, "seebeck_coefficient_with_scattering_by_density_of_states_microvolt_per_K": {"300 K": [-346, -163, -40, null], "600 K": [-437, -243, -81, null], "900 K": [-489, -293, -116, null]}, "seebeck_coefficient_by_axis_microvolt_per_K": {"a": {"300 K": [-398, -208, -67, null], "600 K": [-490, -294, -123, null], "900 K": [-545, -348, -166, null]}, "c": {"300 K": [-397, -207, -66, null], "600 K": [-488, -293, -121, null], "900 K": [-543, -347, -165, null]}}, "conductivity_over_relaxation_time_1e18_per_ohm_m_s": {"300 K": [0.058, 0.57, 5.3, null], "600 K": [0.055, 0.55, 5.2, null], "900 K": [0.052, 0.52, 5.0, null]}, "conductivity_over_relaxation_time_by_axis_1e18_per_ohm_m_s": {"a": {"300 K": [0.062, 0.62, 5.7, null], "600 K": [0.059, 0.59, 5.6, null], "900 K": [0.056, 0.56, 5.4, null]}, "c": {"300 K": [0.049, 0.49, 4.5, null], "600 K": [0.046, 0.46, 4.3, null], "900 K": [0.044, 0.44, 4.1, null]}}, "fermi_level_above_the_conduction_band_bottom_eV": {"300 K": [-0.05, 0.02, 0.15, null], "600 K": [-0.16, -0.04, 0.14, null], "900 K": [-0.3, -0.11, 0.11, null]}, "conductivity_mass_in_electron_masses": {"300 K": [0.49, 0.49, 0.53, null], "600 K": [0.51, 0.52, 0.55, null], "900 K": [0.54, 0.54, 0.57, null]}, "seebeck_mass_in_electron_masses": {"300 K": [0.47, 0.48, 0.49, null], "600 K": [0.48, 0.49, 0.5, null], "900 K": [0.49, 0.5, 0.51, null]}, "highest_power_factor_over_relaxation_time_1e10_W_per_m_K2_s": {"300 K": 2.8, "600 K": 7.8, "900 K": 14}, "doping_at_that_power_factor_per_cm3": {"300 K": 3e+19, "600 K": 8e+19, "900 K": 2e+20}, "seebeck_coefficient_at_that_power_factor_microvolt_per_K": {"300 K": -133, "600 K": -134, "900 K": -135}, "gap_of_these_bands_eV": 2.3}, "ground_state": {"method": "r²SCAN", "program": "dft", "energy_above_hull_meV_per_atom": 114, "magnetic_order": "none"}, "notes_on_the_results": {"notes": ["The bands have a gap of 2.30 eV, against a gap of 2.36 eV without spin–orbit coupling.", "Within 0.3 eV of their bottom, the conduction bands have minima at Γ (one valley).", "A null Seebeck coefficient at one doping is where the Fermi level would lie over 0.5 eV beyond the gap, which wasn't calculated."]}, "run_times": {"this_property": ["r²SCAN+SOC single point with band energies, 2 runs (8 atoms, 5×5×5 k-mesh): 7 s (bands at 50 k-points) and 16 s (bands at 166 k-points) on 16 vCPUs (AMD EPYC).", "r²SCAN+SOC single point with band energies (8 atoms, 5×5×5 k-mesh, bands at 20 k-points): 14 s on 4 vCPUs (AMD EPYC).", "BoltzTraP2, band interpolation and Boltzmann transport (8 atoms, 10 bands, 196 irreducible k-points): 10 s on 4 vCPUs (AMD EPYC).", "BoltzTraP2, band interpolation and search for valleys (8 atoms, 10 bands, 196 irreducible k-points): 4 s on 4 vCPUs (AMD EPYC).", "Together these used 8.0 vCPU-minutes."]}}